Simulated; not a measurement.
{"material": "amorphous Si₅₃Al₂₅Zr₂₂ oxynitride with 47% N", "family": "silicate glasses and oxynitrides", "design": {"base": "Si", "second": "Al", "second_percent": 25, "third": "Zr", "third_percent": 22, "fourth": null, "fourth_percent": 0, "nitrogen": 47}, "nominal_atomic_percent": {"Al": 9.93, "N": 28.34, "O": 31.95, "Si": 21.05, "Zr": 8.74}, "method": "One cell of this glass, which learned potentials quenched from the melt and DFT then relaxed. One cell's values scatter about the glass's. Springs kept the hot anions from pairing. So fast a quench leaves more disorder than a real glass has, and the composition may really crystallise or unmix. VASP then calculated the cells in r²SCAN+rVV10 at one k-point, without spin. A cell counts as relaxed if no force is over 0.15 eV/Å. A learned potential proposes how the ions follow a strain or a field, and directions in which it slides are pinned. That can leave one cell's modulus a fifth too high. The moduli are Voigt's averages, an upper bound. Neighbours are counted within 1.32 times the cation's usual distance to its three nearest anions, and their means are over the cations. The mean bond length averages each kind of bond's median. The formation energy is from the elements' crystals and molecules, whose runs had their own cutoff and k-meshes, with no correction. The electrons' responses are plain r²SCAN's. The spectrum is of independent electrons on a finer mesh, with the empty bands raised by HSE06's shift. Tauc's line is fitted where α is 30,000 to 200,000 per cm, and no gap is given where it ends well below the cells' lowest transitions. The index is at 633 nm, from ε∞ in a finite field, with that spectrum's dispersion.", "check_against_measurements": {"summary": "Against measurements on dense films and bulk glasses of oxides and oxynitrides, this method's mean error, and its root-mean-square error in a change, were: density 1% low and 5% (45 cases); Young's modulus 18% low and 21% (29 cases); index 1% high and 3% (34 cases); dielectric constant κ 3% low and 37% (76 cases); Tauc gap 13% low and 23% (31 cases, and 1 with no value). Over amorphous materials of all sorts, they were 1% high and 2% for 50 bond lengths, and 1% high and 13% for 53 coordination numbers. No formation energy or thermal conductivity was compared.", "properties": {"density": {"bar": "met", "least_change_taken_as_resolved": "12%"}, "Young's modulus": {"bar": "missed, with an error in a change of 21% (23% among films), against a bar of 11% and 64% for predicting no change", "least_change_taken_as_resolved": "26%"}, "refractive index": {"bar": "missed, with an error in a change of 4.1% among films, against a bar of 3.5% and 19% for predicting no change", "least_change_taken_as_resolved": "7%"}, "dielectric constant κ": {"bar": "missed, with an error in a change of 37% (45% among films), against a bar of 15% and 90% for predicting no change", "least_change_taken_as_resolved": "45%"}, "Tauc gap": {"bar": "missed, with an error in a change of 23%, against a bar of 9% and 39% for predicting no change", "least_change_taken_as_resolved": "26%"}, "mean bond length": {"bar": "missed, with an error in a change of 2.7% among films, against a bar of 2% and 22% for predicting no change", "least_change_taken_as_resolved": "4%"}, "mean coordination number": {"bar": "missed, with an error in a change of 13% (15% among films), against a bar of 10% and 69% for predicting no change", "least_change_taken_as_resolved": "17%"}}}, "atoms_in_the_cell": {"Al": 10, "N": 28, "O": 33, "Si": 21, "Zr": 9}, "density_g_per_cm3": 3.671, "mean_coordination": 4.55, "mean_bond_length_angstrom": 1.88, "formation_energy_ev_per_atom": -2.212, "static_dielectric_constant": 13.014, "refractive_index": 2.017, "tauc_gap_ev": 3.694, "electronic_dielectric_constant": 3.915, "hse06_gap_between_levels_at_gamma_ev": 3.336, "failures": ["It gave no elastic constants. They came out unstable, which this method's noise can cause."], "structure_from_the_learned_potential": {"cubic_cell_side_angstrom": 10.548, "positions_angstrom": {"Al": [[5.455, 7.888, 7.614], [0.487, 4.014, 0.203], [5.406, 4.693, 1.366], [2.906, 6.439, 0.525], [6.019, 7.353, 0.236], [10.214, 0.208, 7.08], [9.857, 5.956, 6.936], [2.51, 3.87, 1.867], [1.616, 10.462, 4.287], [8.34, 7.384, 5.104]], "N": [[2.879, 1.849, 8.033], [4.491, 4.335, 8.407], [0.74, 3.058, 1.916], [9.631, 6.99, 8.465], [7.968, 1.344, 9.779], [4.829, 1.742, 9.849], [2.943, 3.18, 5.625], [8.332, 10.501, 2.002], [5.691, 4.783, 3.195], [6.574, 3.279, 0.826], [5.414, 0.757, 1.931], [0.389, 0.198, 8.857], [3.416, 9.973, 0.69], [10.196, 8.478, 0.393], [4.7, 6.202, 0.625], [2.908, 9.448, 8.647], [2.62, 1.056, 2.888], [1.743, 7.255, 9.666], [8.245, 3.141, 6.088], [5.445, 5.182, 5.748], [4.152, 3.174, 1.665], [3.942, 9.376, 3.449], [2.734, 4.514, 3.481], [7.666, 6.426, 0.871], [8.209, 9.302, 9.149], [0.528, 1.909, 6.837], [0.151, 0.678, 3.453], [0.166, 3.732, 4.696]], "O": [[4.034, 6.898, 4.127], [6.903, 6.756, 4.181], [6.485, 9.47, 3.715], [0.77, 2.86, 9.563], [1.546, 7.852, 6.984], [2.474, 0.409, 5.684], [10.257, 5.738, 0.31], [6.884, 6.866, 8.058], [8.5, 0.625, 7.246], [8.265, 5.681, 6.009], [8.83, 2.514, 3.148], [0.158, 9.682, 5.782], [0.71, 0.536, 0.848], [5.146, 0.594, 5.17], [7.656, 4.012, 8.991], [3.851, 7.038, 7.712], [5.751, 2.541, 7.331], [6.107, 0.046, 7.892], [6.323, 2.7, 4.446], [2.435, 7.469, 1.942], [5.258, 8.6, 5.989], [2.063, 4.862, 0.507], [1.72, 8.468, 4.311], [9.097, 3.706, 0.414], [9.105, 7.974, 3.592], [8.239, 0.536, 4.715], [5.468, 8.406, 9.383], [10.384, 4.386, 7.33], [8.194, 8.411, 6.549], [9.222, 4.898, 2.654], [6.55, 8.796, 1.261], [1.872, 5.543, 5.891], [10.219, 7.02, 5.553]], "Si": [[5.171, 9.597, 4.709], [1.188, 1.721, 8.562], [7.742, 2.971, 10.211], [7.572, 0.212, 8.54], [4.456, 2.649, 8.465], [1.091, 1.345, 2.208], [9.021, 0.814, 3.376], [10.534, 7.141, 9.895], [3.06, 7.923, 3.345], [0.757, 8.191, 5.653], [5.269, 2.173, 0.864], [5.426, 6.07, 4.264], [8.791, 5.243, 1.034], [6.637, 10.143, 2.23], [1.83, 4.308, 4.848], [10.131, 3.513, 3.115], [9.982, 3.238, 6.27], [8.239, 7.92, 8.101], [3.814, 0.037, 2.209], [2.335, 1.819, 6.398], [2.54, 7.883, 8.228]], "Zr": [[3.689, 5.116, 6.795], [4.534, 10.241, 9.451], [4.368, 3.103, 3.849], [8.586, 8.157, 1.814], [6.888, 1.372, 5.967], [1.688, 9.455, 10.372], [6.753, 4.519, 7.359], [7.526, 4.302, 4.326], [9.41, 10.52, 10.471]]}}, "structure_relaxed_by_dft": {"cubic_cell_side_angstrom": 10.557, "positions_angstrom": {"Al": [[5.468, 7.919, 7.63], [0.476, 4.023, 0.193], [5.391, 4.694, 1.405], [2.908, 6.447, 0.524], [6.025, 7.364, 0.27], [10.216, 0.204, 7.095], [9.868, 5.954, 6.917], [2.503, 3.89, 1.864], [1.532, 10.468, 4.353], [8.337, 7.388, 5.093]], "N": [[2.882, 1.856, 8.046], [4.519, 4.34, 8.392], [0.742, 3.06, 1.909], [9.651, 6.997, 8.447], [7.968, 1.338, 9.8], [4.862, 1.75, 9.848], [2.962, 3.168, 5.624], [8.339, 10.516, 2.012], [5.677, 4.763, 3.232], [6.575, 3.298, 0.843], [5.417, 0.775, 1.945], [0.402, 0.199, 8.866], [3.413, 10.002, 0.701], [10.21, 8.484, 0.385], [4.702, 6.206, 0.651], [2.917, 9.45, 8.684], [2.633, 1.055, 2.932], [1.745, 7.242, 9.656], [8.225, 3.148, 6.069], [5.461, 5.217, 5.773], [4.135, 3.176, 1.657], [3.978, 9.354, 3.432], [2.725, 4.494, 3.489], [7.677, 6.454, 0.864], [8.234, 9.314, 9.153], [0.528, 1.908, 6.837], [0.141, 0.701, 3.447], [0.165, 3.712, 4.701]], "O": [[4.008, 6.879, 4.143], [6.884, 6.798, 4.173], [6.497, 9.502, 3.732], [0.777, 2.867, 9.566], [1.585, 7.887, 6.97], [2.491, 0.402, 5.69], [10.253, 5.738, 0.284], [6.9, 6.891, 8.037], [8.507, 0.643, 7.264], [8.278, 5.694, 5.98], [8.826, 2.53, 3.155], [0.193, 9.713, 5.762], [0.74, 0.535, 0.857], [5.129, 0.607, 5.154], [7.652, 4.002, 8.994], [3.876, 7.057, 7.739], [5.762, 2.528, 7.327], [6.108, 0.017, 7.909], [6.317, 2.671, 4.425], [2.427, 7.496, 1.928], [5.257, 8.619, 6.001], [2.049, 4.878, 0.509], [1.727, 8.484, 4.301], [9.1, 3.705, 0.406], [9.125, 8.007, 3.602], [8.261, 0.537, 4.73], [5.49, 8.413, 9.417], [10.337, 4.373, 7.345], [8.229, 8.432, 6.537], [9.229, 4.898, 2.642], [6.565, 8.812, 1.273], [1.847, 5.507, 5.931], [10.244, 7.026, 5.545]], "Si": [[5.167, 9.606, 4.712], [1.191, 1.727, 8.564], [7.731, 2.97, 10.227], [7.576, 0.207, 8.554], [4.475, 2.652, 8.462], [1.114, 1.348, 2.22], [9.019, 0.82, 3.378], [10.541, 7.146, 9.887], [3.067, 7.927, 3.34], [0.771, 8.194, 5.646], [5.27, 2.187, 0.86], [5.423, 6.072, 4.276], [8.786, 5.25, 1.023], [6.643, 10.164, 2.243], [1.828, 4.289, 4.863], [10.151, 3.518, 3.113], [9.962, 3.231, 6.27], [8.262, 7.94, 8.094], [3.819, 0.034, 2.227], [2.354, 1.813, 6.406], [2.552, 7.889, 8.236]], "Zr": [[3.699, 5.144, 6.803], [4.546, 10.246, 9.489], [4.339, 3.001, 3.844], [8.597, 8.172, 1.818], [6.888, 1.365, 5.972], [1.691, 9.453, 10.387], [6.777, 4.548, 7.355], [7.528, 4.258, 4.28], [9.434, 10.54, 10.473]]}}, "run_times": ["melt and quench on the learned potential PET-MAD-S 1.6 (with VASP's single points, to correct its pressure), 6 runs (98 to 103 atoms): 2,634 to 2,880 s each on 4 vCPUs (Intel Xeon).", "r²SCAN+rVV10 relaxation in VASP, 6 runs (98 to 103 atoms): 170 to 1,460 s each on 16 vCPUs (AMD EPYC, Intel Xeon).", "r²SCAN response to a field in VASP, 4 runs (98 to 101 atoms): 1,218 to 1,681 s each on 16 vCPUs (AMD EPYC, Intel Xeon).", "r²SCAN+rVV10 force constants in VASP, 4 runs (98 to 101 atoms): 388 to 632 s each on 16 vCPUs (AMD EPYC, Intel Xeon).", "r²SCAN+rVV10 elastic constants in VASP, 5 runs (98 to 103 atoms): 496 to 1,108 s each on 16 vCPUs (AMD EPYC, Intel Xeon).", "HSE06 levels in VASP, 4 runs (98 to 101 atoms): 108 to 175 s each on 16 vCPUs (AMD EPYC, Intel Xeon).", "r²SCAN optical spectrum in VASP, 4 runs (98 to 101 atoms): 463 to 663 s each on 16 vCPUs (AMD EPYC, Intel Xeon).", "r²SCAN+rVV10 elastic constants in VASP, with no result: 715 s on 16 vCPUs (Intel Xeon)."]}